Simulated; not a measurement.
{"property": "segregation of a dopant, solute or vacancy to a planar fault", "host": "Au", "host_structure": "fcc", "fault": "intrinsic stacking fault on (1 1 1)", "guest": "Ca on a site of Au", "series": ["Guests on sites of Au at the intrinsic stacking fault on (1 1 1) in fcc Au"], "definition": "A segregation energy is that of the cell with the guest at a site, less that with it at the reference, 13.1 Å from the fault's middle. A negative one means that the fault binds the guest.", "method": "r²SCAN in VASP 6.6.1, with plane waves and PAW, in a fixed periodic cell of 132 sites, in which the faults lie 26 Å apart and the guest 10.1 Å from its images. The learned potential PET-MAD, which knows no charge, relaxed 15 starts, with the guest or its neighbours pushed off each site. r²SCAN relaxed every atom, from each ideal site, with no shake to break a start's symmetry. It took the PAW files Au and Ca_sv, and our own optimiser moved the atoms. Any Bader charges are critic2's, on VASP's grid, and any moments are within the PAW spheres. The plane waves had a cutoff of 350 eV, with Gaussian smearing of 0.2 eV, and energies are taken to zero width. It was relaxed on 4×4×1 k-points, and its energy is on 6×6×2. Each final structure was run with and without spin, on the coarser mesh, and the lower state kept. PBEsol and RPBE repeated the main sites as single points on r²SCAN's structures, at 350 and 350 eV. The structures were scaled by 0.989 for PBEsol and 1.017 for RPBE, which brings the pure host to that functional's own volume. There is no spin–orbit coupling, and no vibration or temperature. Neighbours are listed out to 3.56 Å, or to 1.22 times the nearest one's distance if that is more. The clean fault's and the perfect crystal's values are from smaller cells, with their own meshes and cutoffs.", "known_errors": "No segregation energy has been checked directly. The changes that they imply in an intrinsic fault's energy missed their check against four measured alloys of Cu and Ag, with 5 to 10% of solute: all fell, as measured, but the median error was 75% (8 mJ/m²), and the three of Cu fell too far. Wider or longer cells, or denser k-meshes, moved the energies of ten substitutional solutes in nonmagnetic elemental metals by 0.005 eV (5%) on average, and at most by 0.02. Larger cells weren't tried in compounds. A search with three times the starts and no symmetry changed one of 13 cases drawn at random, none of them an interstitial, by over 0.01 eV. That was Ni in TiN, by 0.06, which can leave its site in several directions. A metal's expansion is an estimate, corrected by the finer mesh's stress and a guessed stiffness, and can differ by 0.05 Å from its relaxed structure's. Any checks and tests that are quoted were made in another program, our DFT code, on like cells. On six nonmagnetic solutes in metals, the two programs' segregation energies differed on average by 0.005 eV (6%) in r²SCAN, and 0.006 (9%) in PBEsol and RPBE.", "segregation_energy_on_the_site_nearest_the_fault's_middle_eV": {"r2SCAN": -0.044, "PBEsol": -0.039, "RPBE": -0.043}, "agreement": "The methods agree on the sign. They span 0.005, or 12% of their mean size.", "sites": [{"height_ang": -1.2, "segregation_energy_eV": {"r2SCAN": -0.044, "PBEsol": -0.039, "RPBE": -0.043}, "r2SCAN": {"without_the_guest": {"stacking": "hexagonal", "neighbours_ang": "6 Au at 2.918, 3 Au at 2.926, 3 Au at 2.936"}, "neighbours_ang": "6 Au at 2.957, 3 Au at 2.981, 3 Au at 2.989", "move_off_the_site_ang": 0.02, "bader_charge_e": 1.4, "segregation_on_the_coarser_mesh_eV": -0.052}}, {"height_ang": -3.59, "segregation_energy_eV": {"r2SCAN": -0.027, "PBEsol": -0.021, "RPBE": -0.025}, "r2SCAN": {"without_the_guest": {"stacking": "cubic", "neighbours_ang": "9 Au at 2.918, 3 Au at 2.926"}, "neighbours_ang": "6 Au at 2.952, 3 Au at 2.973, 3 Au at 2.983", "move_off_the_site_ang": 0.02, "bader_charge_e": 1.4, "segregation_on_the_coarser_mesh_eV": -0.031}}, {"height_ang": -5.98, "segregation_energy_eV": {"r2SCAN": -0.001}, "r2SCAN": {"without_the_guest": {"stacking": "cubic", "neighbours_ang": "12 Au at 2.918"}, "neighbours_ang": "6 Au at 2.952, 6 Au at 2.974", "move_off_the_site_ang": 0.0, "bader_charge_e": 1.4, "segregation_on_the_coarser_mesh_eV": 0.0}}, {"height_ang": -10.74, "segregation_energy_eV": {"r2SCAN": 0.001}, "r2SCAN": {"without_the_guest": {"stacking": "cubic", "neighbours_ang": "12 Au at 2.918"}, "neighbours_ang": "6 Au at 2.952, 6 Au at 2.975", "move_off_the_site_ang": 0.0, "bader_charge_e": 1.4, "segregation_on_the_coarser_mesh_eV": 0.003}}, {"height_ang": -13.13, "role": "the reference", "stands_at_eV": 0.0, "r2SCAN": {"without_the_guest": {"stacking": "cubic", "neighbours_ang": "12 Au at 2.918"}, "neighbours_ang": "6 Au at 2.953, 6 Au at 2.976", "move_off_the_site_ang": 0.0, "bader_charge_e": 1.4}}], "change_in_the_fault's_energy_for_each_percent_of_those_sites_mJ_per_m2": {"about": "It's an estimate for dilute guests spread at random, with no segregation. One part sums the energies on the 6 atomic planes of Au nearest the fault, and is uncertain by about 0.7, from the reference alone. The other is from the fault's own stress, as each per cent changes the lattice by +0.138%, taken as alike along all axes.", "r2SCAN": -0.9, "its_parts": {"from_the_sites": -3.1, "from_the_lattice": 2.2}}, "relaxation_volume_at_the_reference_from_the_cell's_pressure_r2SCAN_ang3": 7.3, "clean_fault_r2SCAN": {"energy_mJ_per_m2": 30.9, "expansion_along_the_normal_ang": 0.04, "volume_for_each_site_ang3": 17.6}, "perfect_crystal_r2SCAN": {"space_group": "Fm-3m (225)", "unstrained_cell_to_which_the_indices_refer": {"a_ang": 4.127, "b_ang": 4.127, "c_ang": 4.127, "alpha": 90.0, "beta": 90.0, "gamma": 90.0}, "bulk_modulus_at_fixed_shape_and_sites_GPa": 155}, "structures_r2SCAN": {"about": "The atoms are those nearest the guest, in Å from it, with z along the fault's normal.", "cell_ang": [[8.754, -5.054, 0.0], [0.0, 10.108, 0.0], [0.0, 0.0, 26.255]], "at_a_height_of_-1.2_ang": ["Ca 0.000 0.000 0.000", "Au 1.501 2.548 -0.018", "Au 2.957 0.025 -0.018", "Au -1.457 -2.574 -0.018", "Au 1.457 -2.574 -0.018", "Au -2.957 0.025 -0.018", "Au -1.501 2.548 -0.018", "Au 1.490 0.861 2.434", "Au 0.000 -1.721 2.434", "Au -1.490 0.861 2.434", "Au 1.480 0.854 -2.452", "Au 0.000 -1.709 -2.452", "Au -1.480 0.854 -2.452", "Au -2.881 -1.663 2.381", "Au 2.881 -1.663 2.381", "Au 0.000 3.327 2.381", "Au -2.883 -1.664 -2.400", "Au 2.883 -1.664 -2.400", "Au 0.000 3.329 -2.400", "Au 0.000 0.000 4.793", "Au -4.354 -2.514 -0.019", "Au 0.000 5.027 -0.019", "Au 4.354 -2.514 -0.019", "Au 1.453 -4.240 2.399", "Au -2.945 3.378 2.399", "Au 1.449 -4.239 -2.427", "Au -2.946 3.374 -2.427", "Au -1.458 -0.842 -4.819", "Au 0.000 1.683 -4.819", "Au 1.458 -0.842 -4.819"], "at_the_reference": ["Ca 0.000 0.000 0.000", "Au 1.476 2.557 0.000", "Au 2.953 0.000 0.000", "Au -1.476 -2.557 0.000", "Au 1.476 -2.557 0.000", "Au -2.953 0.000 0.000", "Au -1.476 2.557 0.000", "Au 1.484 0.857 -2.433", "Au -1.484 -0.857 2.433", "Au 1.484 -0.857 2.433", "Au 0.000 -1.714 -2.433", "Au 0.000 1.714 2.433", "Au -1.484 0.857 -2.433", "Au 2.891 1.669 2.382", "Au -2.891 -1.669 -2.382", "Au 0.000 -3.338 2.382", "Au 2.891 -1.669 -2.382", "Au -2.891 1.669 2.382", "Au 0.000 3.338 -2.382", "Au -4.377 -2.527 0.000", "Au 0.000 5.054 0.000", "Au -4.377 2.527 0.000", "Au 2.941 -3.374 2.398", "Au 1.451 -4.234 -2.398", "Au -1.451 4.234 2.398", "Au -2.941 3.374 -2.398", "Au 1.458 0.842 4.793", "Au -1.458 -0.842 -4.793", "Au 0.000 -1.683 4.793", "Au 1.458 -0.842 -4.793"]}, "run_times": ["r²SCAN relaxation of the perfect crystal, in VASP (1 atoms): 424 s on 16 vCPUs (AMD EPYC).", "r²SCAN relaxation of a fault, with single points of it and of the perfect crystal, in VASP (11 atoms): 1,993 s on 32 vCPUs (AMD EPYC).", "a search of a guest's sites and forms on the learned potential PET-MAD (132 atoms): 46 s on 16 vCPUs (AMD EPYC).", "r²SCAN runs of the wide cell without a guest, in VASP, 2 runs (132 atoms): 3,754 to 7,513 s each on 32 vCPUs (AMD EPYC).", "r²SCAN relaxation and single point of a guest at one site, in VASP, 5 runs (132 atoms): 6,833 to 10,908 s each on 32 vCPUs (AMD EPYC).", "PBEsol search for the perfect crystal's volume, in VASP (1 atoms): 59 s on 16 vCPUs (Intel Xeon).", "PBEsol single points on r²SCAN's structures, in VASP, 3 runs (132 atoms): 2,817 to 3,403 s each on 32 vCPUs (AMD EPYC).", "RPBE search for the perfect crystal's volume, in VASP (1 atoms): 77 s on 16 vCPUs (Intel Xeon).", "RPBE single points on r²SCAN's structures, in VASP, 3 runs (132 atoms): 3,578 to 3,900 s each on 32 vCPUs (AMD EPYC)."]}